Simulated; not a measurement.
{"reaction": "[MoOF₂(OH)(H₂O)₂] + H⁺ + e⁻ ⇌ [MoF₂(OH)₂(H₂O)₂]", "what": "Reduction of Mo(V) with 2 × fluoride, at a net charge of 0, to Mo(IV), with a proton for each electron", "ligand": {"name": "fluoride", "as_a_neutral_molecule": "HF", "SMILES_without_its_movable_protons,_and_with_its_donors_numbered": "[F-:1]"}, "about": "An equilibrium in water at 25 °C and infinite dilution, of the sort that decides what wet etches, cleans and polishes dissolve and keep in solution. A complex here has one central atom, and is given in its lowest form found, with whatever number of bound waters that has. Ions and ligands are crossed to fill series, so many of these species would really precipitate, polymerise or react further, or form too slowly to be seen, and none of that is considered.", "series": ["Reduction of M(V) with 2 × fluoride, at a net charge of 0, to M(IV), with a proton for each electron", "Reduction of Mo(V) with 2 × L, at a net charge of 0, to Mo(IV), with a proton for each electron", "Reduction of Mo(V) with n × fluoride, at a net charge of 0, to Mo(IV), with a proton for each electron", "Reduction of Mo(V) with 2 × fluoride, at a net charge of q, to Mo(IV), with a proton for each electron"], "method": {"solvent": "There are two models of the water, both inside a continuum. The fuller one gives each solute 12 explicit outer waters, beyond any that are bound to its centre. The other has no outer waters. The continuum has no hydrogen bonds, and hydrates small or highly charged ions too weakly, so without outer waters a reaction that neutralises charge is often too favourable by many powers of ten.", "structures": "The learned potential OrbMol-v2, with a cheap continuum and corrections from DFT, searched the number of bound waters, the donors, the protons' places, the shape and the conformation. The lowest forms were then relaxed in B3LYP-D4 by PySCF, in C-PCM water with SMD's radii, with def2-SVP on H to F, def2-TZVP on heavier atoms (less the main groups' f functions), and diffuse functions on N, chalcogens and halogens. They were ranked by their free energy in ωB97M-V, the main method, less 8 kJ/mol for each bound water, which is our estimate of its gain from outer waters. The lowest was given outer waters, as were any close second and any likely form with one or two more bound waters, which may last only among outer ones. The lowest of those was then taken, by that method and the potential's vibrations, or by DFT's own where those were in doubt. It's used in every method. The model with no outer waters uses the form from which that cluster was begun, which needn't be its own lowest. Except under its clusters, a species is described below as it is with no outer waters.", "outer_waters": "The learned potential searched about 250 arrangements of the outer waters on that form, and B3LYP-D4 relaxed the whole of the likeliest cluster in which the solute keeps its protons and ligands. Its vibrations are from one-sided differences of DFT's forces, less the potential's estimate of their anharmonic error. A solute X has the chemical potential of X(H₂O)₁₂, less that of (H₂O)₁₂ at a twelfth of the liquid's concentration. One minimum so stands for the liquid's many arrangements. Bound waters may come off as it relaxes, which leaves more than 12 outer ones, and those further ones are subtracted at water's own chemical potential. The solute's conformation isn't searched again among the waters, so it may keep an inner hydrogen bond that they would really open. A free ligand, or an ion with only water's ligands, usually has the mean of two or three independent searches. Any CCSD(T) value with outer waters is ωB97M-V's, plus what CCSD(T) changes in the reaction without them, in which each proton is for this counted as H₃O⁺ less H₂O. There is none if a species has another form among the waters.", "free_energies": "All methods share the terms for nuclear motion: a rigid rotor with B3LYP-D4's unscaled harmonic vibrations, from differences of its forces, with Grimme's free-rotor entropy for modes under about 100 cm⁻¹. Small imaginary wavenumbers, which waters' nearly free turns often give, count as real. The terms include the spin's multiplicity and the symmetry number, which for a complex and its clusters is that of its donors on the nearest ideal polyhedron, halved if it's chiral and its ligand isn't. A linear complex has the whole molecule's, if that is larger. Other forms, conformers and orbital degeneracy aren't counted. Solutes are at 1 mol/L, and water is the pure liquid.", "stand_ins": "So it searched again, with a closed-shell element standing in for the centre, for the outer waters of [MoOF₂(OH)(H₂O)₂], and for the outer waters of [MoF₂(OH)₂(H₂O)₂]. DFT relaxed both results with the real element, and the second was taken if it was clearly lower or a new form.", "energies": "Final energies are single points by PySCF, in the def2-TZVPD basis with density fitting, in SMD's continuum of water at 25 °C, with SMD18's radii for Br and I and at least 2 Å for each metal. Elements past Kr have def2's scalar-relativistic core potentials, and there is no other relativity, no spin–orbit coupling and no counterpoise correction. The second continuum is C-PCM, with 1.2 times the van der Waals radii (1.32 Å for H, and at least 2.4 Å for metals) and no surface tensions. The values in a vacuum are on the same structures. There most ions with two or more negative charges don't bind their last electrons, which only the basis holds in. Open shells are unrestricted. Several fillings of the centre's open shell were tried where its levels lie close.", "water": "With outer waters, a water molecule's chemical potential is the step from (H₂O)₁₂ to (H₂O)₁₃, by the means of about 16 searches of each. Without them, it's that of one molecule in the continuum, at 55.34 mol/L.", "electrons": "The electron is at the standard hydrogen electrode, with H₂ gas at 1 bar calculated in the same method.", "properties": "Charges, spins and Wiberg's bond orders are of ωB97M-V's orbitals in SMD, in intrinsic atomic orbitals that are built on the free atoms' Hartree–Fock orbitals. The frontier levels are that calculation's too, where the lowest empty one is often a diffuse state, and the dipole is about the centre of mass.", "tests": "Of 464 species that were searched again with twice the starts, 13 came out over 14 kJ/mol lower with outer waters, which is 2.5 powers of ten in a constant, and 13 as much higher. The largest fall was 25 kJ/mol. Of 925 searches of outer waters on ions that had several, 1 ended over 25 kJ/mol above their middle one, or the lower of two. Such a stray is left out, but wouldn't be noticed in a complex with a ligand, which nearly always has only one. In 189 reactions with no outer waters, ωB97M-V/def2-QZVPPD was 2.9 kJ/mol from the main method on average (4.2% of their free energies' mean size). In 189 reactions with no outer waters, ωB97M-V by Psi4 was 0.9 kJ/mol from the main method on average (1.3% of their free energies' mean size).", "runs": "The runs below include those on rival forms, whose warnings needn't apply to the forms that are used."}, "doubts": ["Some of these results are doubtful; see the notes after them."], "results": [{"model": "with 12 outer waters", "equation": "[MoOF₂(OH)(H₂O)₂] + H⁺ + e⁻ ⇌ [MoF₂(OH)₂(H₂O)₂]", "known_error": "Against 76 potentials that were measured, or follow from measured constants, ωB97M-V's values with 12 outer waters were 0.20 V off on average (34% of their mean size), with a mean error of +0.12. The other methods' average misses were: PBE0-D3(BJ) 0.19, r²SCAN-D4 0.31, CCSD(T) 0.08 (on 12). Between like-charged cases that differ only in the ion or the ligand, the 104 changes were off by 35% of their measured mean size, and 96% of the 83 of 0.2 V or more had the right sign. Within one oxidation state, the 46 changes were off by 14% of their measured mean size, and 100% of the 35 of 0.2 V or more had the right sign. The check of ωB97M-V, whose marks were 0.3 V, 50% and 85%, was passed. For the 4 with this case's charges, the mean error was +0.08. Too few have this ion or this ligand to give an error for those.", "scatter": "Independent searches of one solute's outer waters scatter by about 6 kJ/mol, which here is a standard deviation of about 0.08 in the value.", "standard potential against the hydrogen electrode, in V": {"ωB97M-V": -0.18, "PBE0-D3(BJ)": -0.29, "r²SCAN-D4": -0.57}, "agreement": "The 3 methods agree in sign, and span 0.39, or 217% of ωB97M-V's value. They share the structures and the model of the water, whose errors aren't in that spread."}, {"model": "with no outer waters", "equation": "[MoOF₂(OH)(H₂O)₂] + H⁺ + e⁻ ⇌ [MoF₂(OH)₂(H₂O)₂]", "known_error": "Against 76 potentials that were measured, or follow from measured constants, ωB97M-V's values with no outer waters were 0.47 V off on average (83% of their mean size), with a mean error of +0.43. The other methods' average misses were: PBE0-D3(BJ) 0.36, r²SCAN-D4 0.27, LC-ωPBE-D3(BJ) 0.44, CCSD(T) 0.29 (on 12). Between like-charged cases that differ only in the ion or the ligand, the 104 changes were off by 29% of their measured mean size, and 99% of the 83 of 0.2 V or more had the right sign. Within one oxidation state, the 46 changes were off by 18% of their measured mean size, and 100% of the 35 of 0.2 V or more had the right sign. The check of ωB97M-V, whose marks were 0.3 V, 50% and 85%, was missed. For the 4 with this case's charges, the mean error was +0.25. Too few have this ion or this ligand to give an error for those.", "standard potential against the hydrogen electrode, in V": {"ωB97M-V": -0.13, "PBE0-D3(BJ)": -0.21, "r²SCAN-D4": -0.48, "LC-ωPBE-D3(BJ)": -0.07}, "agreement": "The 4 methods agree in sign, and span 0.41, or 315% of ωB97M-V's value. They share the structures and the model of the water, whose errors aren't in that spread.", "in_another_continuum": {"ωB97M-V in C-PCM": -0.13}}], "change_per_unit_of_pH_V": -0.059, "free_energy's_parts_kJ_per_mol, with H₂ as the reductant": {"ωB97M-V energy in a vacuum": 4.3, "ωB97M-V SMD solvation": -19.2, "B3LYP-D4 nuclear motion, with spin and symmetry": 27.6, "total with no outer waters": 12.7, "ωB97M-V change to the model with outer waters": 4.7, "total with 12 outer waters": 17.4}, "species": [{"species": "[MoOF₂(OH)(H₂O)₂]", "spin": "doublet", "spins_tried": ["doublet"], "ωB97M-V_⟨S²⟩": 0.756, "coordination_number": 6, "shape": "distorted octahedral", "opposite_each_other": ["F and H₂O", "F and OH", "H₂O and O"], "bonds_to_the_centre": [{"donor": "F", "B3LYP-D4_lengths_Å": [1.927, 1.963], "ωB97M-V_bond_orders": [0.6, 0.53]}, {"donor": "O", "B3LYP-D4_lengths_Å": [1.676], "ωB97M-V_bond_orders": [1.93]}, {"donor": "OH", "B3LYP-D4_lengths_Å": [1.941], "ωB97M-V_bond_orders": [0.74]}, {"donor": "H₂O", "B3LYP-D4_lengths_Å": [2.151, 2.391], "ωB97M-V_bond_orders": [0.33, 0.17]}], "ωB97M-V_charges_e": {"Mo": 1.88, "F, on average": -0.6, "H₂O, on average": 0.16, "OH": -0.46, "O": -0.54}, "ωB97M-V_spin_on_the_centre": 0.95, "most_positive_proton": {"on": "O", "ωB97M-V_charge_e": 0.451, "B3LYP-D4_bond_length_Å": 0.974}, "ωB97M-V_levels_eV": {"highest filled": -9.011, "lowest empty": 0.071}, "ωB97M-V_dipole_D": 14.89, "ωB97M-V_SMD_solvation_energy_kJ_per_mol": -179.5, "B3LYP-D4_zero_point_energy_kJ_per_mol": 183.5, "symmetry_number": 0.5, "searched": {"relaxations by the learned potential": 132, "constitutions ranked by DFT": 6, "forms that DFT began to relax": 7}, "other_forms": [{"form": "[MoOF₂(OH)(H₂O)]", "spin": "doublet", "shape": "trigonal bipyramidal", "donors": {"F": 2, "O": 1, "OH": 1, "H₂O": 1}, "free_energy_above_it_with_no_outer_waters_kJ_per_mol": {"ωB97M-V": 1.7, "PBE0-D3(BJ)": -3.9, "r²SCAN-D4": 2.5, "LC-ωPBE-D3(BJ)": -1.8}}], "B3LYP-D4_harmonic_wavenumbers_cm⁻¹": "112i 110 130 150 153 186 195 224 241 244 255 279 293 359 372 450 515 548 556 604 705 964 999 1569 1621 3712 3755 3758 3784 3835", "B3LYP-D4_atoms_Å": "Mo 0.000 0.000 0.000; F -0.399 -1.339 1.327; F 1.700 0.358 0.914; O 0.863 1.049 -1.668; O 1.537 -1.655 -0.785; O -1.132 -0.995 -1.222; O -0.944 1.287 0.513; H 2.478 -1.416 -0.778; H -1.137 -0.725 -2.155; H 0.669 0.742 -2.571; H 1.817 1.241 -1.634; H 1.365 -2.031 -1.663", "its_clusters_with_outer_waters": [{"hydrogen_bonds_given_to_the_outer_waters": 5, "hydrogen_bonds_taken_from_them": 4, "ωB97M-V_charge_on_them_e": 0.23, "B3LYP-D4_bonds_to_the_centre_Å": {"F": [1.941, 1.998], "O": [1.686], "OH": [1.941], "H₂O": [2.083, 2.341]}, "ωB97M-V_chemical_potential_less_that_with_no_outer_waters_kJ_per_mol": -21.7}], "the_first_cluster's_B3LYP-D4_atoms_Å": "Mo 0.000 0.000 0.000; F 0.110 -1.395 1.345; F 1.949 0.334 0.285; O 0.185 1.007 -1.814; O 0.989 -1.688 -1.286; O -1.612 -0.865 -0.648; O -0.605 1.287 0.906; H 1.971 -1.709 -1.452; H -2.230 -0.337 -1.209; H -0.506 0.858 -2.527; H 1.079 1.065 -2.305; H 0.574 -1.739 -2.183; O -4.590 -3.697 -1.616; H -3.603 -3.615 -1.675; H -4.757 -4.154 -0.778; O 2.358 1.152 -3.204; H 3.111 1.085 -2.574; H 2.376 0.309 -3.714; O -5.630 -1.164 -1.599; H -5.275 -2.090 -1.610; H -6.289 -1.137 -2.309; O 3.581 -1.884 -2.017; H 3.979 -1.028 -1.750; H 3.320 -1.758 -2.954; O -1.919 -3.264 -1.865; H -1.251 -3.846 -1.440; H -1.817 -2.408 -1.373; O -3.570 0.579 -1.974; H -3.571 1.260 -1.262; H -4.349 -0.016 -1.833; O -1.578 0.529 -3.723; H -2.428 0.585 -3.211; H -1.640 1.169 -4.449; O -0.308 -1.937 -3.725; H -0.802 -1.090 -3.810; H -0.922 -2.543 -3.251; O -3.163 2.428 0.033; H -2.328 2.092 0.411; H -3.790 2.419 0.772; O 2.302 -1.341 -4.447; H 2.499 -1.489 -5.384; H 1.386 -1.666 -4.302; O 4.150 0.704 -1.153; H 3.424 0.667 -0.490; H 4.874 1.207 -0.750; O 0.315 -4.307 -0.525; H 0.891 -4.908 -1.022; H 0.655 -3.406 -0.728"}, {"species": "[MoF₂(OH)₂(H₂O)₂]", "spin": "triplet", "spins_tried": ["triplet", "singlet"], "ωB97M-V_⟨S²⟩": 2.008, "coordination_number": 6, "shape": "distorted octahedral", "opposite_each_other": ["F and H₂O", "F and OH", "H₂O and OH"], "bonds_to_the_centre": [{"donor": "F", "B3LYP-D4_lengths_Å": [1.961, 1.978], "ωB97M-V_bond_orders": [0.56, 0.55]}, {"donor": "OH", "B3LYP-D4_lengths_Å": [1.906, 1.927], "ωB97M-V_bond_orders": [0.89, 0.82]}, {"donor": "H₂O", "B3LYP-D4_lengths_Å": [2.194, 2.291], "ωB97M-V_bond_orders": [0.29, 0.23]}], "ωB97M-V_charges_e": {"Mo": 1.77, "F, on average": -0.63, "OH, on average": -0.42, "H₂O, on average": 0.16}, "ωB97M-V_spin_on_the_centre": 1.84, "most_positive_proton": {"on": "O", "ωB97M-V_charge_e": 0.444, "B3LYP-D4_bond_length_Å": 0.973}, "ωB97M-V_levels_eV": {"highest filled": -8.467, "lowest empty": 0.223}, "ωB97M-V_dipole_D": 16.32, "ωB97M-V_SMD_solvation_energy_kJ_per_mol": -198.7, "B3LYP-D4_zero_point_energy_kJ_per_mol": 210.9, "symmetry_number": 0.5, "searched": {"relaxations by the learned potential": 264, "constitutions ranked by DFT": 21, "forms that DFT began to relax": 13}, "other_forms": [{"form": "[MoF₂(OH)₂(H₂O)]", "spin": "triplet", "shape": "trigonal bipyramidal", "donors": {"F": 2, "H₂O": 1, "OH": 2}, "free_energy_above_it_with_no_outer_waters_kJ_per_mol": {"ωB97M-V": 7.7, "PBE0-D3(BJ)": 1.1, "r²SCAN-D4": 7.9, "LC-ωPBE-D3(BJ)": 4.1}}, {"form": "[MoOF₂(H₂O)₃]", "spin": "singlet", "shape": "octahedral", "donors": {"F": 2, "O": 1, "H₂O": 3}, "free_energy_above_it_with_no_outer_waters_kJ_per_mol": {"ωB97M-V": 28.5, "PBE0-D3(BJ)": 50.0, "r²SCAN-D4": 63.8, "LC-ωPBE-D3(BJ)": 49.6}}], "B3LYP-D4_harmonic_wavenumbers_cm⁻¹": "93 102 142 149 153 162 189 201 211 232 247 293 364 395 409 443 462 506 521 590 606 651 689 793 933 1567 1602 3726 3729 3743 3746 3797 3822", "B3LYP-D4_atoms_Å": "Mo 0.000 0.000 0.000; F 0.292 1.718 0.900; F -1.402 -0.547 1.284; O -1.356 0.485 -1.249; O 1.553 -0.434 1.627; O 0.404 -1.838 -0.415; O 1.536 0.672 -1.416; H -1.048 0.856 -2.095; H 2.079 0.331 1.917; H 2.189 -1.143 1.434; H 1.078 -2.011 -1.094; H 2.032 -0.007 -1.905; H 2.199 1.301 -1.081", "its_clusters_with_outer_waters": [{"hydrogen_bonds_given_to_the_outer_waters": 5, "hydrogen_bonds_taken_from_them": 4, "ωB97M-V_charge_on_them_e": 0.22, "B3LYP-D4_bonds_to_the_centre_Å": {"F": [1.993, 1.995], "OH": [1.914, 1.933], "H₂O": [2.169, 2.216]}, "ωB97M-V_chemical_potential_less_that_with_no_outer_waters_kJ_per_mol": -17.0}], "the_first_cluster's_B3LYP-D4_atoms_Å": "Mo 0.000 0.000 0.000; F 1.356 1.443 -0.245; F -0.627 0.877 1.677; O -1.370 0.922 -0.968; O 1.765 -0.830 1.052; O -0.874 -1.628 0.566; O 0.688 -1.005 -1.794; H -1.303 0.871 -1.955; H 2.625 -0.658 0.573; H 1.720 -1.815 1.174; H -0.770 -2.424 0.020; H 0.800 -1.994 -1.702; H 1.541 -0.669 -2.185; O 1.448 2.291 -2.851; H 1.374 2.147 -1.883; H 0.641 1.864 -3.214; O -2.461 0.540 -5.776; H -1.996 0.449 -6.623; H -3.051 -0.230 -5.740; O 2.947 0.038 -2.810; H 2.536 0.927 -2.979; H 3.283 -0.281 -3.661; O -3.916 1.095 -0.024; H -4.507 1.206 -0.783; H -3.002 1.105 -0.407; O 1.668 -3.528 1.204; H 0.846 -3.958 1.568; H 2.420 -3.992 1.602; O -1.455 -4.851 -0.697; H -0.651 -4.463 -1.102; H -2.202 -4.255 -0.949; O 4.037 -0.361 -0.301; H 4.629 -1.129 -0.320; H 3.751 -0.233 -1.236; O 0.983 -3.625 -1.429; H 1.610 -4.071 -2.018; H 1.373 -3.672 -0.520; O -0.698 -4.620 1.910; H -1.049 -4.748 0.990; H -0.662 -5.508 2.297; O -0.757 0.714 -3.628; H -1.355 0.611 -4.406; H -0.357 -0.157 -3.460; O -3.619 -3.233 -1.317; H -3.684 -2.587 -0.566; H -3.434 -2.690 -2.098; O -3.614 -1.544 0.835; H -2.629 -1.552 0.867; H -3.828 -0.626 0.548"}], "notes_on_the_results": {"doubts": ["[MoOF₂(OH)(H₂O)₂]: It has an imaginary wavenumber of 112i cm⁻¹, which was counted as real, so it may not be a minimum."]}, "run_times": ["a search by a learned potential (OrbMol-v2, with a cheap continuum), with single points and forces by B3LYP-D4 in C-PCM water in PySCF, 3 runs (12 to 16 atoms): 148 to 315 s each on 8 vCPUs (AMD EPYC, Intel Xeon).", "relaxation of the likeliest forms by B3LYP-D4 in C-PCM water, in PySCF, 4 runs (12 to 16 atoms): 94 to 463 s each on 8 vCPUs (AMD EPYC, Intel Xeon).", "a search by a learned potential (OrbMol-v2, with a cheap continuum), with single points by B3LYP-D4 in C-PCM water in PySCF (3 atoms): 18 s on 8 vCPUs (AMD EPYC).", "relaxation of the likeliest forms by B3LYP-D4 in C-PCM water, in PySCF (3 atoms): 17 s on 4 vCPUs (AMD EPYC).", "vibrations by B3LYP-D4 in C-PCM water, in PySCF, 4 runs (2 to 10 atoms): 5 to 261 s each on 4 vCPUs (AMD EPYC, Intel Xeon).", "def2-TZVPD single points in PySCF, in four functionals in SMD water, and in ωB97M-V also in C-PCM and a vacuum, 10 runs (2 to 13 atoms): 5 to 397 s each on 4 vCPUs (AMD EPYC, Intel Xeon).", "vibrations by B3LYP-D4 in C-PCM water, in PySCF, 3 runs (12 to 13 atoms): 110 to 394 s each on 16 vCPUs (AMD EPYC, Intel Xeon).", "a search of outer waters by a learned potential (OrbMol-v2, with a cheap continuum), 2 runs (48 to 49 atoms): 499 to 731 s each on 32 vCPUs (AMD EPYC, Intel Xeon).", "relaxation with outer waters by B3LYP-D4 in C-PCM water, in PySCF, 4 runs (48 to 49 atoms): 1,072 to 1,391 s each on 16 vCPUs (AMD EPYC, Intel Xeon).", "a search of outer waters by a learned potential (OrbMol-v2, with a cheap continuum), with a closed-shell stand-in for the centre, 2 runs (48 to 49 atoms): 1,176 to 1,470 s each on 32 vCPUs (AMD EPYC).", "vibrations with outer waters by B3LYP-D4 in C-PCM water, in PySCF, 5 runs (48 to 49 atoms): 1,193 to 1,985 s each on 32 vCPUs (AMD EPYC, Intel Xeon).", "def2-TZVPD single points in PySCF, in three functionals in SMD water, 2 runs (48 to 49 atoms): 916 to 1,106 s each on 16 vCPUs (AMD EPYC).", "relaxation by B3LYP-D4 in C-PCM water, in PySCF (2 atoms): 17 s on 4 vCPUs (AMD EPYC)."]}